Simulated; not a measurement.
{"series": "Binding of C₂H₆O₂, to give M(II) with 1 × ethylene glycol, at a net charge of +2", "what_changes": "the element M", "about": "These values are gathered from the members' own records, and the series may have further members that aren't given here. A pair of members is compared in the methods that have both. The methods disagree on it if two put it in opposite orders, each by more than any stated margin, and it's otherwise too close to tell if one is within that margin. Signs are counted likewise. A percentage is null where the mean size is within the margin. Agreement between methods doesn't show that they're right.", "quantities": [{"quantity": "log₁₀ K of binding, with 12 outer waters", "methods_and_checks": ["Single points in def2-TZVPD and SMD water, with any CCSD(T) in a local approximation (DLPNO) and near its basis limit, on B3LYP-D4's structures and vibrations of the lowest forms that a learned potential proposed, at 25 °C. Any CCSD(T) has ωB97M-V's outer waters. All methods share their arrangements, which scatter by about 6 kJ/mol a solute, so small differences between members may be chance. Against 553 binding constants that were measured, or follow from measured constants, ωB97M-V's values with 12 outer waters were 2.5 powers of ten off on average (50% of their mean size), with a mean error of +1.8. The other methods' average misses were: PBE0-D3(BJ) 3.3, r²SCAN-D4 2.9, CCSD(T) 2.5 (on 131). Between like-charged cases that differ only in the ion or the ligand, the 2741 changes were off by 67% of their measured mean size, and 92% of the 1754 of a power of ten or more had the right sign. Within one oxidation state, the 2708 changes were off by 67% of their measured mean size, and 92% of the 1736 of a power of ten or more had the right sign. The check of ωB97M-V, whose marks were 2 powers of ten, 50% and 85%, was missed."], "members": [{"member": "Co", "note": "[Co(H₂O)₆]²⁺ + C₂H₆O₂ ⇌ [Co(C₂H₆O₂)(H₂O)₄]²⁺ + 2 H₂O. Its record lists a doubt.", "ωB97M-V": 0.6, "PBE0-D3(BJ)": 1.4, "r²SCAN-D4": 0.8}, {"member": "Ni", "note": "[Ni(H₂O)₆]²⁺ + C₂H₆O₂ ⇌ [Ni(C₂H₆O₂)(H₂O)₄]²⁺ + 2 H₂O.", "ωB97M-V": 1.7, "PBE0-D3(BJ)": 2.9, "r²SCAN-D4": 2.0}, {"member": "Cu", "note": "[Cu(H₂O)₆]²⁺ + C₂H₆O₂ ⇌ [Cu(C₂H₆O₂)(H₂O)₅]²⁺ + H₂O. Its record lists a doubt.", "ωB97M-V": -0.6, "PBE0-D3(BJ)": 0.0, "r²SCAN-D4": -0.8}, {"member": "Zn", "note": "[Zn(H₂O)₆]²⁺ + C₂H₆O₂ ⇌ [Zn(C₂H₆O₂)(H₂O)₄]²⁺ + 2 H₂O.", "ωB97M-V": 1.2, "PBE0-D3(BJ)": 2.3, "r²SCAN-D4": 1.6, "CCSD(T)": 1.6}], "agreement": {"margin": 0.5, "all methods": {"on_each_member's_sign": {"agree": 3, "disagree": 0, "too_close_to_tell": 1}, "on_each_pair's_order": {"agree": 5, "disagree": 0, "too_close_to_tell": 1}}, "PBE0-D3(BJ) against ωB97M-V": {"on_each_member's_sign": {"agree": 3, "disagree": 0, "too_close_to_tell": 1}, "on_each_pair's_order": {"agree": 5, "disagree": 0, "too_close_to_tell": 1}, "mean_difference": 0.925, "mean_absolute_difference_as_percent_of_the_mean_size": 90.2, "mean_absolute_difference_in_changes_between_members_as_percent_of_their_mean_size": 28.0}, "r²SCAN-D4 against ωB97M-V": {"on_each_member's_sign": {"agree": 4, "disagree": 0}, "on_each_pair's_order": {"agree": 5, "disagree": 0, "too_close_to_tell": 1}, "mean_difference": 0.175, "mean_absolute_difference_as_percent_of_the_mean_size": 26.8, "mean_absolute_difference_in_changes_between_members_as_percent_of_their_mean_size": 25.3}}}, {"quantity": "log₁₀ K of binding, with no outer waters", "methods_and_checks": ["Single points in def2-TZVPD and SMD water, with any CCSD(T) in a local approximation (DLPNO) and near its basis limit, on B3LYP-D4's structures and vibrations of the lowest forms that a learned potential proposed, at 25 °C. Each species' form was chosen by ωB97M-V, allowing for outer waters, and so needn't be its lowest without them, or in another method. Against 553 binding constants that were measured, or follow from measured constants, ωB97M-V's values with no outer waters were 9.3 powers of ten off on average (185% of their mean size), with a mean error of +9.3. The other methods' average misses were: PBE0-D3(BJ) 10.0, r²SCAN-D4 10.1, LC-ωPBE-D3(BJ) 10.4, CCSD(T) 9.1 (on 188). Between like-charged cases that differ only in the ion or the ligand, the 2741 changes were off by 121% of their measured mean size, and 93% of the 1754 of a power of ten or more had the right sign. Within one oxidation state, the 2708 changes were off by 120% of their measured mean size, and 93% of the 1736 of a power of ten or more had the right sign. The check of ωB97M-V, whose marks were 2 powers of ten, 50% and 85%, was missed."], "members": [{"member": "Co", "note": "[Co(H₂O)₆]²⁺ + C₂H₆O₂ ⇌ [Co(C₂H₆O₂)(H₂O)₄]²⁺ + 2 H₂O. Its record lists a doubt.", "ωB97M-V": 0.7, "PBE0-D3(BJ)": 0.4, "r²SCAN-D4": 0.4, "LC-ωPBE-D3(BJ)": 1.3}, {"member": "Ni", "note": "[Ni(H₂O)₆]²⁺ + C₂H₆O₂ ⇌ [Ni(C₂H₆O₂)(H₂O)₄]²⁺ + 2 H₂O.", "ωB97M-V": 1.2, "PBE0-D3(BJ)": 0.9, "r²SCAN-D4": 0.7, "LC-ωPBE-D3(BJ)": 1.9}, {"member": "Cu", "note": "[Cu(H₂O)₆]²⁺ + C₂H₆O₂ ⇌ [Cu(C₂H₆O₂)(H₂O)₅]²⁺ + H₂O. Its record lists a doubt.", "ωB97M-V": 0.2, "PBE0-D3(BJ)": 0.5, "r²SCAN-D4": 0.8, "LC-ωPBE-D3(BJ)": 0.3}, {"member": "Zn", "note": "[Zn(H₂O)₆]²⁺ + C₂H₆O₂ ⇌ [Zn(C₂H₆O₂)(H₂O)₄]²⁺ + 2 H₂O.", "ωB97M-V": 0.6, "PBE0-D3(BJ)": 0.4, "r²SCAN-D4": 0.1, "LC-ωPBE-D3(BJ)": 1.3, "CCSD(T)": 1.0}], "agreement": {"margin": 0.5, "all methods": {"on_each_member's_sign": {"agree": 1, "disagree": 0, "too_close_to_tell": 3}, "on_each_pair's_order": {"agree": 0, "disagree": 1, "too_close_to_tell": 5}}, "PBE0-D3(BJ) against ωB97M-V": {"on_each_member's_sign": {"agree": 1, "disagree": 0, "too_close_to_tell": 3}, "on_each_pair's_order": {"agree": 0, "disagree": 0, "too_close_to_tell": 6}, "mean_difference": -0.125, "mean_absolute_difference_as_percent_of_the_mean_size": 40.7, "mean_absolute_difference_in_changes_between_members_as_percent_of_their_mean_size": 61.3}, "r²SCAN-D4 against ωB97M-V": {"on_each_member's_sign": {"agree": 1, "disagree": 0, "too_close_to_tell": 3}, "on_each_pair's_order": {"agree": 1, "disagree": 0, "too_close_to_tell": 5}, "mean_difference": -0.175, "mean_absolute_difference_as_percent_of_the_mean_size": 70.4, "mean_absolute_difference_in_changes_between_members_as_percent_of_their_mean_size": 112.9}, "LC-ωPBE-D3(BJ) against ωB97M-V": {"on_each_member's_sign": {"agree": 3, "disagree": 0, "too_close_to_tell": 1}, "on_each_pair's_order": {"agree": 2, "disagree": 0, "too_close_to_tell": 4}, "mean_difference": 0.525, "mean_absolute_difference_as_percent_of_the_mean_size": 77.8, "mean_absolute_difference_in_changes_between_members_as_percent_of_their_mean_size": 61.3}}}, {"quantity": "the product's shortest bond from the centre to that ligand, in Å", "methods_and_checks": ["B3LYP-D4 in C-PCM water, with no outer waters. Each species' form was chosen by ωB97M-V, allowing for outer waters, and so needn't be its lowest without them, or in another method."], "members": [{"member": "Co", "note": "In [Co(C₂H₆O₂)(H₂O)₄]²⁺.", "B3LYP-D4": 2.132}, {"member": "Ni", "note": "In [Ni(C₂H₆O₂)(H₂O)₄]²⁺.", "B3LYP-D4": 2.091}, {"member": "Cu", "note": "In [Cu(C₂H₆O₂)(H₂O)₅]²⁺.", "B3LYP-D4": 2.354}, {"member": "Zn", "note": "In [Zn(C₂H₆O₂)(H₂O)₄]²⁺.", "B3LYP-D4": 2.144}]}]}